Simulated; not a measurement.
{"formula": "CuHg2BSe4", "space_group": "I-4", "property": "surface energy and work function", "of": {"face": "(1 0 2)", "terminations": ["Se, with CuHg2BSe at 0.33 Å beneath it as cut", "2 Se, with CuHg2BSe at 0.19 Å beneath it as cut"]}, "method": {"name": "r²SCAN on a slab", "program": "dft", "known_error": "In our r²SCAN tests, work functions were 0.2 eV too low on average and up to 0.7 (37 faces of 16 crystals), and five elements' mean surface energies within 21% of measurement; compounds' are untested."}, "notes": ["The surface stress is rough: in our test on one face of a metal, it went from 0.8 to 1.9 N/m with the mesh and the thickness.", "The cut breaks 4.4 Hg–Se (2.66 to 2.73 Å), 2.2 B–Se (2.08 Å) and 2.2 Cu–Se (2.40 Å) bonds per nm², for the two new faces together.", "The slab's two sides differ, so its energy and stress are their means, and any pair of numbers is in the order of the terminations.", "The slab is bare and stoichiometric. A learned potential (PET-OMat) chose its cut and starting positions, from which r²SCAN relaxed it, with its middle held. A reconstruction may have been missed, and no other thickness was tried.", "The values leave out spin–orbit coupling.", "The remaining notes are on the crystal's structure and ground state.", "r²SCAN puts Cu's and Ag's filled d levels too high, so such a compound's gap is typically 0.6 to 1.1 eV too narrow, and can close."], "caution": "Some of these results are doubtful; see the notes after them.", "values": {"mean_surface_energy_J_per_m2": 0.23, "work_function_eV": null, "mean_tensile_surface_stress_averaged_over_directions_N_per_m": 0.3, "outer_atoms_move_out_from_slab_middle_A": [{"Se": 0.21}, {"Se": {"least": -0.03, "greatest": 0.26}}]}, "structure": {"cell": {"a": 5.775, "c": 10.766}, "sites": [["Cu", "2a", 0, 0, 0], ["Hg", "2b", 0, 0, 0.5], ["Hg", "2c", 0, 0.5, 0.25], ["B", "2d", 0, 0.5, 0.75], ["Se", "8g", 0.1837, 0.2766, 0.8656]], "relaxed_in": "r²SCAN", "starting_structure": "a calculated one from the Alexandria database", "slab": {"atoms": 48, "thickness_A": 11.8, "surface_cell": {"a": 5.78, "b": 15.79, "gamma": 90.0}}}, "ground_state": {"method": "r²SCAN", "program": "dft", "energy_above_hull_meV_per_atom": 38, "magnetic_order": "none"}, "notes_on_the_results": {"notes": ["The crystal has next to no gap, but the slab has one of 0.75 eV, and its Fermi level is taken at the middle of that. So its levels are unreliable, and aren't given as values.", "The atoms of so soft a crystal can stay where the learned potential left them, with forces under the limit, so the outer atoms' moves are unsure.", "Another cut of this face gives 0.34 J/m², as the mean of its two sides."]}, "run_times": {"this_property": ["The learned potential PET-OMat, first guess at the structure, which DFT may not use (8 atoms): 9 s on 4 vCPUs (AMD EPYC).", "The learned potential PET-OMat, screening and relaxations of candidate slabs, 3 runs (at most 112 atoms): from 90 s (1 face) to 6.0 min (14 faces) on 16 vCPUs, summing to 9.8 min.", "r²SCAN relaxation in a fixed cell, 4 runs (cell with vacuum): from 68 s (24 atoms, 49 k-points, 6 steps) to 9.6 min (96 atoms, 12 k-points, 11 steps) on 16 vCPUs (AMD EPYC), summing to 16 min.", "r²SCAN single point, 8 runs: from 38 s (8 atoms, 1,024 k-points) to 5.6 min (96 atoms, 20 k-points, cell with vacuum) on 16 vCPUs (AMD EPYC), summing to 15 min.", "r²SCAN single point with band energies, 2 runs (cell with vacuum): 78 s (24 atoms, 64 k-points, bands at 20 k-points) and 3.8 min (48 atoms, 40 k-points, bands at 22 k-points) on 16 vCPUs (AMD EPYC).", "Together these used 12 vCPU-hours.", "These runs were for 4 cuts of its faces together."]}}